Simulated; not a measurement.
{"property": "capture of carriers at a defect's level", "host": "4H-SiC", "formula": "SiC", "space_group": "P6_3mc", "defect": "an interstitial Ag", "symbol": "Ag_i", "level": "(0/-1)", "method": "Every value is calculated by DFT, and not measured, in our plane-wave PAW DFT code. Each is under its method's name: the screened hybrid HSE06; DD-r²SCAN, which is r²SCAN with a share of 1/ε∞ = 0.151 of unscreened exact exchange; the middle-range hybrid HISS; or plain r²SCAN, whose gap is too narrow. The cell has 160 sites, on r²SCAN's lattice, with a shifted 2×2×2 k-mesh and smooth cutoffs centred on 390 eV (HSE06 and HISS) and 420 eV (DD-r²SCAN and r²SCAN). Each charge's start came from a search of many sites, shapes and spins in r²SCAN and HSE06. HSE06 relaxed those starts. To find two states that a downhill path joins, one charge's structure is then given the other charge and relaxed. Each method relaxed both states at those spins, and followed each along the line through the minima, with closed shells kept unpolarised. Lower electronic states were searched for at both minima's structures, and not at the other points. The points take a looser SCF tolerance than the default, which moved a test's energy by under 0.2 meV. Where the carrier leaves its orbital on the defect, the difference of the two curves is extended as a straight line. Levels have Kumagai and Oba's correction (Phys. Rev. B 89, 195205), and count from that method's own band edges. The ions beyond the cell are added, as a second vibration that a point charge displaces, to the relaxation energies, Huang–Rhys factors, light, barriers and cross-sections. Cross-sections follow Alkauskas, Yan and Van de Walle (Phys. Rev. B 90, 075202), on each method's anharmonic curves. All take HSE06's electron–phonon coupling with the bands within 26 meV of the edge, uncorrected for the cell's charge, and a point charge's Sommerfeld factor at HSE06's harmonic mean mass. That analysis is by our own code. There is no spin–orbit coupling, dispersion term, vibrational entropy or narrowing of the gap by vibrations.", "lab_check": {"result": "This kind missed most of the marks that were set before it was compared with measurements. Only its levels passed. The figures are HSE06's, mostly for Si, Ge and GaN, and no gate oxide or silicon nitride was checked.", "levels": "Passed in HSE06 and DD-r²SCAN, and missed in the other two. 55 of 57 were found, and missed by 0.13 eV on average (10% of the gap), and by up to 0.67. DD-r²SCAN's missed by 0.13, HISS's by 0.18 and r²SCAN's by 0.28. Differences within a host missed by 0.14 eV, which is 90% of their mean size, though those over 0.2 eV had the right sign in 93% of pairs. The only three in oxides (Ga₂O₃ and ZnO) were all about 0.4 eV too shallow (34 to 71% of their depth). HSE06's gaps of GaN and AlN are 8% too narrow, and the other hybrids' 5 to 16% too wide. Oxides' gaps may be further off.", "relaxation_energies": "Missed. 20 were too large by 0.17 eV on average (53% of the measured mean), as an offset and not a factor, and the other hybrids' were larger still. In GaN about 0.07 eV of that comes from how the measured ones are defined. Changes within a host were good to 28%, and those over 0.1 eV had the right sign in 96% of pairs. Ten phonon energies were 37% too low, largely as they leave out the ions beyond the cell.", "light": "Missed. All 16 energies were too low, by 0.45 eV on average (17%; DD-r²SCAN's missed by 12% and HISS's by 11%) and by up to 1.3 in ZnO, though changes over 0.2 eV within a host all had the right sign. Ten widths in GaN were within 11% on average, but their order was unreliable.", "cross_sections": "Missed badly. 30 of 44 got a value. The 16 that release under three times their relaxation energy were off by a median factor of 10, and by up to 10⁵. The other 14 were off by a median factor of about 6,000, and by up to 10¹⁰ or more, nearly all too low, as were all 7 at attractive centres.", "barriers": "Missed. The cross-sections' own had a value for only 11, which missed by 0.02 eV on average, or as much as their size. Of the 16 classical barriers on the curves, 8 were under 0.1 eV, and the rest were 0.12 to 2.3 eV. So a high barrier or a small cross-section here doesn't show that the real capture is slow."}, "known_error": "A random sample, of 69 levels of 25 defects, was repeated in HSE06 in a cell about twice as large, at one k-point. In gaps over 2 eV the levels moved by 0.3% of the gap on average, the relaxation energies by 1.5% of their mean and the barriers by 5% of theirs. In narrower gaps those were 1.3%, 7% and 27%, the last mostly in a few cases. Cross-sections typically moved under twofold, but at worst by over 10⁵ (in Ge). By the later, fuller set of those repeats, about one in nine distances between the minima, and one in seven Huang–Rhys factors, moved by 10% or more. Searching 26 crossings in all coordinates changed their barriers by about 20% of their mean, and lowered 5 by over 0.1 eV. In a small cell, VASP's HSE06 repeated 172 sums of the two relaxation energies to 0.3% of their mean in the wider gaps, and to 0.5% in the narrower. In one more it ended in another electronic state, and was 55% higher. A barrier that rests on an extended curve is rough. Searching 47 defects again, with three times the random moves, found a state that was over 0.1 eV lower at 5 of their 154 stable charges (3%), all in oxides.", "definitions": "Q is the mass-weighted distance along the straight line from the higher charge's minimum (x = 0) to the lower's (x = 1). A charge's relaxation energy is its energy at the other's structure above its own minimum. Its phonon energy is from the cell's curvature along Q about that minimum, and its Huang–Rhys factor counts the phonons in its relaxation. A barrier on the curves is the least classical energy at which the two states meet, with the carrier at its band's edge. Tunnelling or a crossing off the line can make a real activation energy far lower, and a repulsive centre's field adds to it. Marcus's is (released − λ)²/4λ, for the mean relaxation energy λ, where the two are within twofold. A capture is inverted if it releases more than the final charge's relaxation energy. Light's energies are vertical ones, between the level and that band's edge. They're given where they lie in the gap and both charges keep the carrier on the defect, and don't show that it glows. A width is at half height, for a Gaussian. It takes one vibration along the line for all those in the cell, and so is narrower than they would give wherever soft and stiff ones both take part. A cross-section is for direct capture by many phonons alone, into one final structure, and is the coefficient over √(3kT/m), with the density-of-states mass. It leaves out capture through excited or hydrogen-like states, other vibrations, Auger capture and light, so a real one can be far larger. The carrier is taken to be in its band, though many oxides trap holes by themselves. A host's atom between the sites, with an empty site beside it, has sometimes just swung aside by about 1 Å, with its bonds whole. A small v is a vacancy.", "notes_with_values_in_HSE06_unless_they_name_another_method": ["Some of these results are doubtful; see the notes after them."], "band_gap_eV": {"HSE06": 3.14, "DD-r²SCAN": 3.5, "HISS": 3.68, "r²SCAN": 2.61}, "level_above_valence_band_eV": {"HSE06": 2.57, "DD-r²SCAN": 2.76, "HISS": 2.96, "r²SCAN": 2.18}, "distance_between_the_minima_u½Å": {"HSE06": 1.52, "DD-r²SCAN": 1.48, "HISS": 1.53, "r²SCAN": 1.45}, "longest_move_of_an_atom_Å": {"HSE06": 0.11, "DD-r²SCAN": 0.11, "HISS": 0.11, "r²SCAN": 0.11}, "part_of_each_relaxation_energy_from_ions_beyond_the_cell_eV": 0.09, "states": [{"charge": 0, "net_spin_μB": 1, "structure_in_HSE06": "One Ag lies between the sites, with 5 C at 2.00 to 2.44 Å and 5 Si at 2.15 to 2.46 Å. Of the host's other atoms, these have drawn together: Si–Si from 3.08 to 2.55 Å, Si–Si from 3.08 to 2.55 Å and Si–Si from 3.08 to 2.43 Å. Of the host's other atoms, these have drawn apart: Si–C from 1.90 to 3.34 Å.", "relaxation_energy_eV": {"HSE06": 0.48, "DD-r²SCAN": 0.51, "HISS": 0.55, "r²SCAN": 0.45}, "phonon_energy_meV": {"HSE06": 37, "DD-r²SCAN": 39, "HISS": 40, "r²SCAN": 37}, "Huang_Rhys_factor": {"HSE06": 11.0, "DD-r²SCAN": 11.0, "HISS": 12.0, "r²SCAN": 10.0}}, {"charge": -1, "net_spin_μB": 0, "structure_in_HSE06": "One Si lies between the sites, with 3 C at 1.81 to 2.01 Å, 1 Ag at 2.15 Å and 3 Si at 2.33 to 2.42 Å. One Ag lies between the sites, with 5 C at 2.00 to 2.52 Å and 5 Si at 2.15 to 2.48 Å. A 4-fold site of Si is empty, 1.02 Å from the Si and 1.30 Å from the Ag. Those two atoms are 2.15 Å apart.", "relaxation_energy_eV": {"HSE06": 0.44, "DD-r²SCAN": 0.47, "HISS": 0.51, "r²SCAN": 0.41}, "phonon_energy_meV": {"HSE06": 38, "DD-r²SCAN": 41, "HISS": 42, "r²SCAN": 38}, "Huang_Rhys_factor": {"HSE06": 9.9, "DD-r²SCAN": 10.0, "HISS": 11.0, "r²SCAN": 9.1}}], "electron_capture": {"reaction": "Ag_i(0) + e⁻ → Ag_i(-1)", "centre": "neutral", "energy_released_eV": {"HSE06": 0.57, "DD-r²SCAN": 0.74, "HISS": 0.72, "r²SCAN": 0.43}, "barrier_on_the_curves_eV": {"HSE06": 0.01, "DD-r²SCAN": 0.05, "HISS": 0.03, "r²SCAN": 0.0}, "Marcus's_barrier_eV": {"HSE06": 0.01, "DD-r²SCAN": 0.03, "HISS": 0.02, "r²SCAN": 0.0}, "emitted_light_eV": {"HSE06": 0.13, "DD-r²SCAN": 0.27, "HISS": 0.21}, "absorbed_light_that_frees_the_carrier_eV": {"HSE06": 1.05, "DD-r²SCAN": 1.26, "HISS": 1.28, "r²SCAN": 0.87}, "direct_multiphonon_cross_section_at_300_K_cm²": {"HSE06": 9.3e-15, "DD-r²SCAN": 3.9e-15, "HISS": 6.3e-15, "r²SCAN": 1.1e-14}, "its_range_among_the_hybrids_in_decades": 0.4, "in_HSE06": {"coupling_eV_per_u½Å": 0.049, "coupling_taken_at": "Ag_i(-1)", "Sommerfeld_factor_at_300_K": 1.0, "coefficient_at_300_K_cm³_per_s": 1.8e-07, "cross_section_cm²": {"150 K": 1.2e-14, "450 K": 7.9e-15}, "its_activation_energy_near_300_K_eV": -0.01}}, "hole_capture": {"reaction": "Ag_i(-1) + h⁺ → Ag_i(0)", "centre": "attractive", "energy_released_eV": {"HSE06": 2.57, "DD-r²SCAN": 2.76, "HISS": 2.96, "r²SCAN": 2.18}, "barrier_rests_on_an_extended_curve_in": "HSE06, DD-r²SCAN, HISS and r²SCAN", "barrier_on_the_curves_eV": {"HSE06": "over 2.5", "DD-r²SCAN": "over 2.5", "HISS": "over 2.5", "r²SCAN": "over 2.5"}, "Marcus's_barrier_eV": {"HSE06": 2.45, "DD-r²SCAN": "over 2.5", "HISS": "over 2.5", "r²SCAN": 1.8}, "emitted_light_eV": {"HSE06": 2.09, "DD-r²SCAN": 2.25, "HISS": 2.41, "r²SCAN": 1.73}, "its_width_at_0_K_eV": {"HSE06": 0.38, "DD-r²SCAN": 0.39, "HISS": 0.41, "r²SCAN": 0.37}, "absorbed_light_that_frees_the_carrier_eV": {"HSE06": 3.01, "DD-r²SCAN": 3.23, "HISS": 3.47, "r²SCAN": 2.59}, "doubts_on_the_cross_section": "In HSE06 the capture releases over three times its relaxation energy, where one vibration gives far too little, and other routes usually take over. The coupling along the line is very weak, as it is where symmetry forbids it, so other vibrations, or a band just past the edge, may carry the capture. An attractive centre often captures much faster through its hydrogen-like states.", "direct_multiphonon_cross_section_at_300_K_cm²": {"HSE06": "under 1e-24", "DD-r²SCAN": "under 1e-24", "HISS": "under 1e-24", "r²SCAN": "under 1e-24"}, "in_HSE06": {"coupling_eV_per_u½Å": 0.0002, "coupling_taken_at": "Ag_i(0)", "Sommerfeld_factor_at_300_K": 13.0}}, "agreement_between_methods": {"the_level_lies": {"in the gap's upper half": "HSE06, DD-r²SCAN, HISS and r²SCAN"}, "the_lower_barrier_on_the_curves_is": {"the electron's": "HSE06, DD-r²SCAN, HISS and r²SCAN"}, "the_electron's_capture_is": {"inverted": "HSE06, DD-r²SCAN, HISS and r²SCAN"}, "the_hole's_capture_is": {"inverted": "HSE06, DD-r²SCAN, HISS and r²SCAN"}, "range_of_λ_among_the_hybrids_as_percent_of_its_mean": 15}, "atoms_in_HSE06": {"orbital_that_takes_the_carrier": "By Löwdin's projections at x = 0.5 and one k-point, which can make like atoms differ, it has 33% on Si1 (mostly p) and 6% on C1 (mostly p), and 7% on the half of the atoms that is furthest from the defect.", "bonds_and_near_distances_that_change_most_Å_from_0_to_-1": ["Si1–Si5 2.552 → 2.420", "Si4–Si1 2.553 → 2.421", "Si1–Si6 2.435 → 2.331", "C5–Ag1 2.438 → 2.525", "C4–Ag1 2.435 → 2.520", "Si1–C2 1.961 → 2.012"], "columns": "atom | place at x = 0, in Å from the defect's middle | move to x = 1, in Å | moments at x = 0 and 1, in μB | Bader charges likewise", "nearest_atoms": ["Ag1 | 0.00 0.00 0.00 | 0.00 0.11 -0.04 | 0.02 0.00 | 0.01 0.00", "C1 | 0.00 1.20 1.60 | 0.00 -0.01 0.04 | 0.04 0.00 | -2.54 -2.60", "Si1 | 0.01 1.27 -1.74 | 0.00 0.00 -0.11 | 0.26 0.00 | 2.23 1.70", "C2 | -1.64 0.21 -1.60 | -0.03 -0.03 0.03 | 0.04 0.00 | -2.73 -2.71", "C3 | 1.64 0.21 -1.60 | 0.03 -0.02 0.03 | 0.04 0.00 | -2.74 -2.72", "Si2 | -1.60 -1.59 -0.89 | 0.00 0.01 0.01 | 0.01 0.00 | 2.79 2.81", "Si3 | 1.61 -1.59 -0.89 | 0.00 0.01 0.01 | 0.01 0.00 | 2.80 2.81", "C4 | -1.55 -1.53 1.08 | 0.00 0.00 0.01 | 0.00 0.00 | -2.75 -2.77", "C5 | 1.56 -1.53 1.08 | 0.00 0.00 0.01 | 0.00 0.00 | -2.76 -2.78", "Si4 | -1.55 0.24 -3.47 | 0.05 0.03 0.02 | 0.06 0.00 | 2.86 2.85", "Si5 | 1.57 0.24 -3.47 | -0.05 0.03 0.02 | 0.05 0.00 | 2.86 2.85", "Si6 | 0.01 2.97 -3.48 | 0.00 -0.04 0.00 | 0.06 0.00 | 2.84 2.83"]}, "curves_in_HSE06": {"columns": "x | Q in u½Å | the cell's energy in eV above its own minimum, of Ag_i(0) | of Ag_i(-1). Brackets mark a point that the curve leaves out, as one charge's electrons are changing their state there or before it, and a dash one that wasn't obtained.", "points": ["-2.95 | -4.48 | 2.509 | (3.418)", "-2.08 | -3.15 | 1.369 | (2.322)", "-1.31 | -1.98 | 0.579 | 1.502", "-0.61 | -0.92 | 0.132 | 0.816", "0.00 | 0.00 | 0.000 | 0.347", "0.25 | 0.38 | 0.023 | 0.203", "0.50 | 0.76 | 0.095 | 0.093", "0.75 | 1.14 | 0.216 | 0.024", "1.00 | 1.52 | 0.388 | 0.000", "1.61 | 2.44 | 1.020 | 0.157", "2.17 | 3.29 | 1.872 | 0.620", "2.72 | 4.13 | (2.899) | 1.417", "3.29 | 4.99 | – | 2.617"]}, "host_crystal": {"primitive_cell_Å": ["3.0779 0.0000 0.0000", "-1.5390 2.6655 0.0000", "0.0000 0.0000 10.0772"], "supercell_matrix": [[0, 4, 0], [2, -1, -1], [-5, -2, 0]], "nearest_image_Å": 12.3, "means_over_directions_in_r²SCAN": {"optical_permittivity": 6.64, "static_permittivity": 10.0, "mean_longitudinal_optical_phonon_meV": 121}, "masses_of_one_band_and_valley_in_HSE06": {"electron": {"density_of_states": 0.35, "harmonic_mean": 0.34}, "hole": {"density_of_states": 1.6, "harmonic_mean": 0.68}}}, "notes_on_the_results": {"notes_with_values_in_HSE06_unless_they_name_another_method": ["Ag_i(0) is never the lowest charge (a negative U), by at least 0.04 eV: +1 and -1 are equal at 2.40 eV from the valence band's edge.", "This Ag_i(-1) lies 0.21 eV above the lowest that was found at that charge, and so is metastable. The level between the two charges' lowest states is at 2.36 eV from the valence band's edge."]}, "run_times": ["HSE06 relaxation and search for lower electronic states in our DFT code, 4 runs (161 atoms): 23 to 44 s each on one H100.", "HSE06 in our DFT code: both charges' relaxations, the points of both curves, and the searches for lower electronic states (161 atoms): 161 s on one H100.", "HSE06 relaxation of the perfect supercell, and band edges in the primitive cell, in our DFT code (160 atoms): 12 s on one H200.", "HSE06 electron–phonon couplings with the band edges in our DFT code (161 atoms): 109 s on one H100.", "DD-r²SCAN in our DFT code: both charges' relaxations, the points of both curves, and the searches for lower electronic states (161 atoms): 291 s on one H100.", "DD-r²SCAN relaxation of the perfect supercell, and band edges in the primitive cell, in our DFT code (160 atoms): 17 s on one H200.", "HISS in our DFT code: both charges' relaxations, the points of both curves, and the searches for lower electronic states (161 atoms): 285 s on one H100.", "HISS relaxation of the perfect supercell, and band edges in the primitive cell, in our DFT code (160 atoms): 33 s on one H200.", "r²SCAN in our DFT code: both charges' relaxations, the points of both curves, and the searches for lower electronic states (161 atoms): 1,997 s on 32 vCPUs (Intel Xeon).", "r²SCAN relaxation of the perfect supercell, and band edges in the primitive cell, in our DFT code (160 atoms): 19 s on 32 vCPUs (AMD EPYC)."]}